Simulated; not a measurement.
{"property": "formation energy and charge levels of a defect in a 2D semiconductor or insulator", "host": "monolayer MoS₂ (2H) under 2% biaxial compression", "formula": "MoS2", "defect": "an interstitial of Ti inside the layer", "symbol": "Ti_i", "series": ["Interstitials in monolayer MoS₂ under 2% biaxial compression, with what is put in changing", "Ti_i in monolayer MoS₂, with the biaxial strain changing"], "method": "Plane-wave PAW DFT in our DFT code, on a free-standing monolayer that repeats only in its plane, with no symmetry and no vibrations. r²SCAN+rVV10 made 79 rough relaxations in a cell of 48 sites at one k-point, from different sites, remade bonds, random moves and net spins, and from the lowest neutral shapes among 120 relaxations in a learned potential. The search had no starts from the learned potential PET-MAD. In 3,051 other cases its starts gave a neutral form over 0.1 eV (4% of a typical gap) below the other first starts' in 1.0%, and such a form of another defect in 2.4%. That test covered only neutral states. r²SCAN+rVV10 relaxed the lowest few at each charge in the main cell of 108 sites at Γ, and HSE06, which has no dispersion here, relaxed the lowest few of those, and each charge's shape at the next. r²SCAN+rVV10 also tried HSE06's lowest. rev-vdW-DF2 relaxed only r²SCAN+rVV10's lowest, or failing that HSE06's. Each of these three functionals has its own lattice, which is strained and held. Forces were brought under 0.025 eV/Å. The charges from −2 to +2 were tried. The screened hybrid is a single point on HSE06's structure. It is r²SCAN with a share of exact exchange that follows the sheet's calculated screening, from 6% at short range to 100% at long range. Spin–orbit coupling is only in the values that name it, which are single points with any moment along the normal. Each listed charge's lowest state in the main cell was tested by our DFT code's search for lower electronic states. A charged cell is corrected to a lone defect by our own form of the dielectric-slab correction (after Komsa and others, Phys. Rev. X 4, 031044), with r²SCAN+rVV10's static polarisabilities and the far atoms' potentials.", "lab_check_and_known_error": "This kind missed its lab check for levels, sites and ionisation energies, and passed it for the type of doping. The levels were measured by tunnelling in Mo and W dichalcogenides on substrates, while these sheets are free, and are themselves uncertain by 0.1 to 0.35 eV. With spin–orbit shifts added, HSE06's one-electron levels missed 21 measured depths by 0.30 eV on average (14% of the gap, against a mark of 10%), mostly by being shallower, and ordered 87% of clearly different pairs rightly. Its charge transition levels missed 12 by 0.29 eV (15%), the screened hybrid's by 0.27 (14%), and both ordered only 55% rightly. HSE06 had the measured type of doping in 24 of 26 cases, and the site, shape or spin in 10 of 14, some of them measured on thicker crystals, and two hosts' ionisation energies missed by 3% on average. Before doubtful measurements were set aside those were 25 of 29, 10 of 15 and, for three hosts, 6%. No formation energy was checked against a measurement. In r²SCAN+rVV10, and mostly in Mo and W dichalcogenides, a cell about twice as large moved formation energies and levels by 0.02 eV on average (under 1% of the mean energy or gap), though a shallow carrier's can move by 0.2. In that functional VASP repeated 49 formation energies to 0.02 eV on average (0.7% of their mean size), and 99 levels to under 0.01 eV (0.3% of the gap). In 59 cases from across this kind, a search with three times the starts found an HSE06 state that was over 0.1 eV lower (4% of a typical gap) at 10 of 195 charges, by up to 0.85 eV, though at none in a Mo or W dichalcogenide.", "definitions": "A defect counts as named while its guests stay near their sites and no other atom leaves its own by most of a bond. Other defects of the same atoms, such as swaps, weren't searched in full. Charge transition levels are thermodynamic, between the lowest shapes and spins found at each charge, and include the weakly screened energy of charging a sheet in vacuum. Of the band gaps, only the screened hybrid's and G₀W₀'s have that energy too, so a level just beyond another method's edge (a negative depth) can be inside a free sheet's gap. The screened hybrid's depths can be a few tenths of an eV too large, as its gap is mostly wider than G₀W₀'s and lacks spin–orbit coupling. A substrate or a dielectric would narrow the gap, and make donors and acceptors shallower. A carrier spreads over the cell if its mean weight on the outer half of the atoms is over 60% of that on all. A charge that is only such a carrier isn't counted, and a method that doesn't hold a charge has no value for its levels. A defect that is positive at mid-gap acts as a donor, and one that is negative as an acceptor, while a neutral one may still be a deep trap. There two charges are given where a level lies within 0.1 eV, and a neutral defect's spread carrier counts as given up. The screening length is 2π times the in-plane polarisability. One-electron levels are Kohn–Sham eigenvalues above that method's valence band, aligned by the far atoms with no charge correction. They're among the ten bands on either side of the last filled one, less those that spread over the cell. Without spin or spin–orbit coupling each holds two electrons. HSE06's solid reservoirs have r²SCAN+rVV10's cells, which are scaled to its own minimum unless they hold layers, chains or molecules. In a limit that is rich in one of the host's elements, the monolayer sets the other's, and no further compound is considered. A method in which the monolayer is unstable against its elements has no such limits. Heights count from the bent sheet, and nearest atoms are in Å from the defect's middle, with z along the normal. Moments are Hirshfeld's. A small v is a vacancy.", "notes": ["In HSE06 and r²SCAN+rVV10 neutral Ti_i is metastable, since the same atoms are lower as another defect, which is described at the end. No barrier between them was calculated, and no other neutral value is of that form.", "Ti_i(+1) has another spin within 0.05 eV in HSE06, so its spin is undecided.", "In HSE06 the level to the charge +2 lies well inside the valence band, and isn't listed.", "In the screened hybrid the charge -2 is stable over less than 0.15 eV, which is within the method's error."], "host_values": {"lattice_constants_Å": {"HSE06": [3.087], "r²SCAN+rVV10": [3.109], "rev-vdW-DF2": [3.107]}, "bonds_in_HSE06_Å": {"Mo–S": [2.37]}, "band_gap_eV": {"HSE06": 2.5, "screened hybrid": 3.01, "r²SCAN+rVV10": 2.03, "rev-vdW-DF2": 1.81, "r²SCAN+rVV10 with spin–orbit coupling": 1.92}, "valence_band_from_the_vacuum_eV": {"HSE06": -6.28, "screened hybrid": -6.58, "r²SCAN+rVV10": -6.1, "rev-vdW-DF2": -6.07, "r²SCAN+rVV10 with spin–orbit coupling": -6.03}, "static_screening_length_in_r²SCAN+rVV10_Å": 41.1, "formation_energy_eV_per_formula_unit": {"HSE06": -2.88, "r²SCAN+rVV10": -2.73, "rev-vdW-DF2": -2.64}}, "formation_energy_when_neutral_eV": {"caution": "Some of these results are doubtful; see the notes after them.", "from hcp Ti": {"HSE06": 4.03, "r²SCAN+rVV10": 3.96, "rev-vdW-DF2": 4.07}, "notes_on_the_results": {"caution": ["At the charge 0 the same atoms were 2.3 eV lower as another defect, in HSE06, which isn't counted."]}}, "energy_released_as_the_free_neutral_atom_joins_the_sheet_eV": {"HSE06": 0.06, "r²SCAN+rVV10": 0.92, "rev-vdW-DF2": 1.34}, "charge_with_the_Fermi_level_at_mid_gap": {"HSE06": "0", "screened hybrid": "0", "r²SCAN+rVV10": "0", "rev-vdW-DF2": "0"}, "charges_stable_within_the_gap": {"HSE06": [1, 0, -1], "screened hybrid": [1, 0, -1, -2]}, "charge_transition_levels": [{"transition": "(+1/0)", "caution": "Some of these results are doubtful; see the notes after them.", "from_the_vacuum_eV": {"HSE06": -5.91, "screened hybrid": -5.9, "r²SCAN+rVV10": -5.86, "rev-vdW-DF2": -5.95, "r²SCAN+rVV10 with spin–orbit coupling": -5.86}, "above_the_valence_band_eV": {"HSE06": 0.38, "screened hybrid": 0.68, "r²SCAN+rVV10": 0.24, "rev-vdW-DF2": 0.12, "r²SCAN+rVV10 with spin–orbit coupling": 0.17}, "below_the_conduction_band_eV": {"HSE06": 2.12, "screened hybrid": 2.34, "r²SCAN+rVV10": 1.78, "rev-vdW-DF2": 1.69, "r²SCAN+rVV10 with spin–orbit coupling": 1.75}, "notes_on_the_results": {"caution": ["At the charge +1 the same atoms were 2.5 eV lower as another defect, in HSE06, which isn't counted. At the charge 0 the same atoms were 2.3 eV lower as another defect, in HSE06, which isn't counted."]}}, {"transition": "(0/-1)", "caution": "Some of these results are doubtful; see the notes after them.", "from_the_vacuum_eV": {"HSE06": -4.53, "screened hybrid": -4.55, "r²SCAN+rVV10": -4.6, "rev-vdW-DF2": -4.76, "r²SCAN+rVV10 with spin–orbit coupling": -4.6}, "above_the_valence_band_eV": {"HSE06": 1.75, "screened hybrid": 2.03, "r²SCAN+rVV10": 1.5, "rev-vdW-DF2": 1.3, "r²SCAN+rVV10 with spin–orbit coupling": 1.43}, "below_the_conduction_band_eV": {"HSE06": 0.75, "screened hybrid": 0.99, "r²SCAN+rVV10": 0.53, "rev-vdW-DF2": 0.51, "r²SCAN+rVV10 with spin–orbit coupling": 0.49}, "notes_on_the_results": {"caution": ["At the charge 0 the same atoms were 2.3 eV lower as another defect, in HSE06, which isn't counted."]}}, {"transition": "(-1/-2)", "from_the_vacuum_eV": {"HSE06": -3.6, "screened hybrid": -3.63, "r²SCAN+rVV10": -3.7, "rev-vdW-DF2": -3.83, "r²SCAN+rVV10 with spin–orbit coupling": -3.7}, "above_the_valence_band_eV": {"HSE06": 2.68, "screened hybrid": 2.94, "r²SCAN+rVV10": 2.4, "rev-vdW-DF2": 2.23, "r²SCAN+rVV10 with spin–orbit coupling": 2.33}, "below_the_conduction_band_eV": {"HSE06": -0.18, "screened hybrid": 0.07, "r²SCAN+rVV10": -0.38, "rev-vdW-DF2": -0.42, "r²SCAN+rVV10 with spin–orbit coupling": -0.41}}], "agreement_of_the_methods": "HSE06, r²SCAN+rVV10 and rev-vdW-DF2 agree on the sign of the formation energy from the elements, and span 0.11 eV, or 3% of the largest. HSE06, screened hybrid, r²SCAN+rVV10 and rev-vdW-DF2 agree on its charge at mid-gap. From the vacuum, the 4 functionals' (+1/0) levels span 0.09 eV, or 4% of HSE06's gap. From the vacuum, the 4 functionals' (0/-1) levels span 0.23 eV, or 9% of HSE06's gap. From the vacuum, the 4 functionals' (-1/-2) levels span 0.23 eV, or 9% of HSE06's gap.", "states": [{"charge": 1, "method": "HSE06", "net_spin_μB": 3, "structure": "One Mo lies 1.17 Å along the normal from a site of Mo, with 3 S at 2.23 Å, 1 Ti at 2.42 Å and 6 Mo at 3.34 Å. From it, that site's other neighbours are 3 S at 3.68 Å. One Ti lies 1.25 Å along the normal from a site of Mo, with 3 S at 2.23 Å and 7 Mo at 2.42 and 3.37 (×6) Å.", "largest_moments_μB": ["Mo 1.23", "Mo 0.21", "Mo 0.21", "Mo 0.21", "Mo 0.21", "Mo 0.21", "Mo 0.21"], "Bader_charges_e": ["Mo +0.77", "Ti +1.56"], "one_electron_levels_in_the_gap_eV": {"HSE06": ["0.22 (×3): up, filled, 66% on Mo, 32% on S", "2.27 (×2): up, empty, 46% on Mo, 32% on S, 21% on Ti", "2.42 (×2): up, empty, 66% on Mo, 34% on S", "0.96: down, empty, 54% on Mo, 39% on S, 7% on Ti", "1.56 (×2): down, empty, 58% on Mo, 27% on S, 15% on Ti"], "r²SCAN+rVV10 with spin–orbit coupling": ["0.18: filled", "0.23 (×2): filled", "0.58: empty", "0.99 (×2): empty", "1.68 (×2): empty", "1.87 (×3): empty"]}, "charge_correction_eV": 0.82, "nearest_atoms": ["Mo 0.00 0.00 -1.16", "Ti 0.00 0.00 1.27", "S 0.00 2.16 1.81", "S 0.00 2.15 -1.77", "S 1.87 -1.08 1.81", "S 1.86 -1.07 -1.77", "S -1.87 -1.08 1.81", "S -1.86 -1.07 -1.77", "Mo 3.13 -0.03 0.01", "Mo 1.54 2.72 0.01", "Mo -3.13 -0.03 0.01", "Mo -1.59 -2.70 0.01", "Mo -1.54 2.72 0.01", "Mo 1.59 -2.70 0.01", "S 3.09 1.79 1.56", "S -3.10 1.79 1.56", "S 0.00 -3.57 1.56", "S 3.10 1.79 -1.54", "S -3.10 1.79 -1.54", "S 0.00 -3.57 -1.54"], "next_states_found": [{"higher_by_eV": {"HSE06": 0.01}, "net_spin_μB": 1, "structure": "One Mo lies 1.75 Å along the normal and 0.32 Å sideways from a site of Mo, with 3 S at 2.22 (×2) and 2.24 Å, 1 Ti at 2.41 Å and 4 Mo at 3.27 (×2) and 3.57 (×2) Å. From it, that site's other neighbours are 3 S at 3.84 (×2) and 4.32 Å. One Ti lies 0.60 Å along the normal and 0.13 Å sideways from a site of Mo, with 4 S at 2.26 (×3) and 2.70 Å and 7 Mo at 2.41, 3.07 (×2), 3.17 (×2) and 3.30 (×2) Å. The sheet bends by 0.1 Å across the cell."}]}, {"charge": 0, "method": "HSE06", "net_spin_μB": 2, "structure": "One Mo lies 1.05 Å along the normal from a site of Mo, with 3 S at 2.24 Å, 1 Ti at 2.38 Å and 6 Mo at 3.29 Å. From it, that site's other neighbours are 3 S at 3.63 Å. One Ti lies 1.33 Å along the normal from a site of Mo, with 3 S at 2.23 Å and 7 Mo at 2.38 and 3.39 (×6) Å.", "largest_moments_μB": ["Mo 1.12", "Mo 0.08", "Mo 0.08", "Mo 0.08", "Mo 0.08", "Mo 0.08", "Mo 0.08"], "Bader_charges_e": ["Mo +0.79", "Ti +1.56"], "one_electron_levels_in_the_gap_eV": {"HSE06": ["0.44 (×3): up, filled, 64% on Mo, 33% on S", "0.51: down, filled, 55% on Mo, 41% on S", "1.70 (×2): down, empty, 58% on Mo, 29% on S, 13% on Ti"], "r²SCAN+rVV10 with spin–orbit coupling": ["0.42 (×2): filled", "0.46: filled", "0.50: filled", "1.15 (×2): empty", "1.90: empty"]}, "nearest_atoms": ["Mo 0.00 0.00 -1.02", "Ti 0.00 0.00 1.35", "S 0.00 2.17 1.88", "S 1.88 -1.09 1.88", "S -1.88 -1.09 1.88", "S 0.00 2.11 -1.78", "S 1.82 -1.05 -1.78", "S -1.82 -1.05 -1.78", "Mo -3.12 -0.02 0.03", "Mo -1.58 -2.69 0.03", "Mo -1.54 2.71 0.03", "Mo 1.58 -2.69 0.03", "Mo 3.12 -0.02 0.03", "Mo 1.54 2.71 0.03", "S 3.10 1.79 1.57", "S -3.10 1.79 1.57", "S 0.00 -3.57 1.57", "S 3.09 1.78 -1.52", "S -3.09 1.78 -1.52", "S 0.00 -3.56 -1.52"]}, {"charge": -1, "method": "HSE06", "net_spin_μB": 1, "structure": "One Mo lies 1.08 Å along the normal and 0.09 Å sideways from a site of Mo, with 3 S at 2.24 Å, 1 Ti at 2.29 Å and 6 Mo at 3.23 (×2), 3.32 (×2) and 3.35 (×2) Å. From it, that site's other neighbours are 3 S at 3.61 and 3.65 (×2) Å. One Ti lies 1.21 Å along the normal and 0.10 Å sideways from a site of Mo, with 3 S at 2.25 Å and 7 Mo at 2.29, 3.27 (×2), 3.37 (×2) and 3.41 (×2) Å.", "largest_moments_μB": ["Mo 0.60", "Mo 0.14", "Mo 0.14"], "Bader_charges_e": ["Mo +0.71", "Ti +1.50"], "one_electron_levels_in_the_gap_eV": {"HSE06": ["0.63: up, filled, 56% on Mo, 40% on S", "0.76: up, filled, 66% on Mo, 29% on S, 5% on Ti", "0.86: up, filled, 65% on Mo, 28% on S, 7% on Ti", "0.08: down, filled, 54% on Mo, 32% on Ti, 13% on S", "0.68: down, filled, 54% on Mo, 42% on S", "1.03: down, filled, 62% on Mo, 28% on S, 11% on Ti", "1.88: down, empty, 59% on Mo, 28% on S, 12% on Ti"], "r²SCAN+rVV10 with spin–orbit coupling": ["0.10: filled", "0.23: filled", "0.61: filled", "0.66: filled", "0.73: filled", "0.80: filled", "0.95: filled", "1.31: empty"]}, "charge_correction_eV": 0.79, "nearest_atoms": ["Mo -0.01 0.00 -1.06", "Ti 0.01 0.00 1.24", "S -0.11 2.11 -1.80", "S 1.77 -1.14 -1.80", "S -1.85 -1.07 -1.77", "S -0.11 2.15 1.89", "S 1.81 -1.17 1.89", "S -1.88 -1.08 1.83", "Mo -1.64 -2.72 0.02", "Mo -3.18 -0.05 0.02", "Mo 3.04 -0.14 0.02", "Mo 1.39 2.71 0.02", "Mo -1.64 2.68 0.02", "Mo 1.50 -2.76 0.02", "S 2.96 1.71 1.54", "S 2.96 1.71 -1.50", "S -0.08 -3.62 1.56", "S -3.18 1.75 1.56", "S -0.07 -3.62 -1.53", "S -3.17 1.75 -1.53"]}, {"charge": -2, "method": "HSE06", "net_spin_μB": 0, "structure": "One Mo lies 1.07 Å along the normal from a site of Mo, with 1 Ti at 2.22 Å, 3 S at 2.24 Å and 6 Mo at 3.30 Å. From it, that site's other neighbours are 3 S at 3.63 Å. One Ti lies 1.15 Å along the normal from a site of Mo, with 7 Mo at 2.22 and 3.33 (×6) Å and 3 S at 2.27 Å.", "Bader_charges_e": ["Mo +0.63", "Ti +1.44"], "one_electron_levels_in_the_gap_eV": {"HSE06": ["0.07: filled, 53% on Mo, 47% on S", "0.53: filled, 55% on Mo, 33% on Ti, 11% on S", "0.85: filled, 54% on Mo, 43% on S", "1.21 (×2): filled, 63% on Mo, 27% on S, 10% on Ti"], "r²SCAN+rVV10 with spin–orbit coupling": ["0.03 (×2): filled", "0.64 (×2): filled", "0.82 (×2): filled", "1.11 (×4): filled"]}, "charge_correction_eV": 3.21, "nearest_atoms": ["Mo 0.00 0.00 -1.06", "Ti 0.00 0.00 1.16", "S 0.00 2.12 -1.79", "S 1.84 -1.06 -1.79", "S -1.84 -1.06 -1.79", "S 0.00 2.16 1.86", "S 1.87 -1.08 1.86", "S -1.87 -1.08 1.86", "Mo 3.12 -0.06 0.01", "Mo -3.13 -0.06 0.01", "Mo -1.61 -2.68 0.01", "Mo -1.52 2.73 0.01", "Mo 1.61 -2.68 0.01", "Mo 1.51 2.73 0.01", "S 3.07 1.77 1.55", "S -3.07 1.77 1.55", "S 0.00 -3.54 1.55", "S 3.07 1.77 -1.52", "S -3.07 1.77 -1.52", "S 0.00 -3.55 -1.52"]}], "lowest_neutral_shapes_of_the_search": [{"method": "r²SCAN+rVV10, roughly, in the small cell", "above_the_lowest_eV": 0.0, "net_spin_μB": 2, "structure": "One Mo lies 1.14 Å along the normal from a site of Mo, with 3 S at 2.23 Å, 1 Ti at 2.38 Å and 6 Mo at 3.33 Å. From it, that site's other neighbours are 3 S at 3.69 Å. One Ti lies 1.24 Å along the normal from a site of Mo, with 3 S at 2.24 Å and 7 Mo at 2.38 and 3.37 (×6) Å."}, {"method": "r²SCAN+rVV10, roughly, in the small cell", "above_the_lowest_eV": 1.71, "net_spin_μB": 0, "structure": "One Ti lies in the sheet's middle plane, in a hollow, with 6 Mo at 2.25 (×3) and 3.63 (×3) Å and 6 S at 2.40 Å. Of the host's atoms, these have drawn together: Mo–Mo from 3.11 to 2.75 Å (×2)."}, {"method": "r²SCAN+rVV10, roughly, in the small cell", "above_the_lowest_eV": 2.06, "net_spin_μB": 0, "structure": "One Mo lies in the sheet's middle plane, in a hollow, with 1 Ti at 2.27 Å, 4 Mo at 2.33 (×2) and 3.61 (×2) Å and 6 S at 2.39 (×4) and 2.44 (×2) Å. One Ti lies 0.58 Å sideways from a site of Mo, with 6 S at 2.25 (×2), 2.67 (×2) and 2.74 (×2) Å and 5 Mo at 2.27, 2.67, 2.72, 3.16 and 3.25 Å. Of the host's atoms, these have drawn together: Mo–Mo from 3.11 to 2.72 Å and Mo–Mo from 3.11 to 2.74 Å."}], "the_same_neutral_atoms_as_another_defect": {"lower_by_eV": {"HSE06": 2.33, "r²SCAN+rVV10": 2.24}, "method": "HSE06", "net_spin_μB": 0, "structure": "One S lies 2.29 Å outwards and 0.47 Å sideways from a site of S, with 1 Ti at 2.08 Å. From it, that site's other neighbours are 3 Mo at 4.05 and 4.44 (×2) Å. One Ti lies 0.62 Å outwards and 0.76 Å sideways from a site of S, with 3 S at 2.08 and 2.48 (×2) Å and 4 Mo at 2.76 (×2), 3.29 and 3.53 Å."}, "run_times": ["r²SCAN+rVV10 single point in our DFT code (48 atoms): 12 s on 4 vCPUs (AMD EPYC).", "r²SCAN+rVV10 rough relaxations of the search, up to eight in turn, in our DFT code, 16 runs (49 atoms): 81 to 3,399 s each on 4 vCPUs (AMD EPYC 9755).", "relaxations with a learned potential, and not DFT (49 atoms): 10 s on one shared H100.", "r²SCAN+rVV10 single point in our DFT code, 7 runs (108 to 109 atoms): 25 to 135 s each on 16 vCPUs (AMD EPYC, AMD EPYC 9755).", "r²SCAN+rVV10 relaxation in our DFT code, 9 runs (109 atoms): 74 to 319 s each on 16 vCPUs (AMD EPYC 9755).", "HSE06 single point in our DFT code (108 atoms): 11 s on one H200.", "HSE06 relaxation in our DFT code, 12 runs (109 atoms): 12 to 36 s each on one H100.", "r²SCAN+rVV10 search for a lower electronic state in our DFT code, 8 runs (109 atoms): 379 to 1,463 s each on 16 vCPUs (AMD EPYC 9755).", "HSE06 search for a lower electronic state in our DFT code, 8 runs (109 atoms): 30 to 70 s each on one H100.", "screened hybrid single point in our DFT code (108 atoms): 22 s on one H200.", "screened hybrid single point with a search for a lower electronic state in our DFT code, 5 runs (109 atoms): 45 to 86 s each on one H100.", "rev-vdW-DF2 single point in our DFT code (108 atoms): 20 s on 16 vCPUs (AMD EPYC).", "rev-vdW-DF2 relaxation with a search for a lower electronic state in our DFT code, 5 runs (109 atoms): 105 to 377 s each on 16 vCPUs (AMD EPYC 9755).", "r²SCAN+rVV10 spin–orbit single point in our DFT code (108 atoms): 13 s on one H200.", "r²SCAN+rVV10 spin–orbit single point with a search for a lower electronic state in our DFT code, 5 runs (109 atoms): 20 to 32 s each on one H100."]}